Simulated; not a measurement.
{"formula": "NaCoPuCl6", "space_group": "P-31c", "property": "orbital make-up of the electronic states", "method": {"name": "r²SCAN+U (U = 2.3 eV on Co and 1 eV on Pu), with Löwdin's projections of the states", "program": "dft", "known_error": "We haven't tested it with a U on an f shell, and without a U another choice of orbitals often changes a share by 10 to 60% of itself, and typically moves a centre by 0.1 eV, or by 0.3 for an early metal's d and 0.7 for a metal's p."}, "notes": ["The DFT code projects the states on free atoms' orbitals, made orthogonal by Löwdin's method, and our own script averages over energy, so counts and shares are approximate.", "A shell's centre is the mean energy of the middle 80% of its filled states, over all its element's atoms, and its marks are the means around their 10% and 90% points. Its count includes its share of the bonds, so a formally empty shell has one too.", "Energies are from the valence-band top, and states are counted down to −12 eV, or −17 for Pu 6d and Cl 3p. A shell may have gaps between its marks, so its centre is a mean and needn't be a level. Weight in a distant band can pull a mark far out, and the centre too.", "The U lowers the filled states of the shell that it acts on and raises the empty ones, so these figures depend on its size.", "In reality the 5f states of Pu are much changed by spin–orbit coupling and by correlation, which are left out, so their figures are only a rough guide.", "The shares of the highest filled and the lowest empty state are means over any states that are degenerate with them. Those within 0.3 eV can differ, since a flatter band nearby can outweigh that state.", "The rest of the states lies in shells that aren't named, such as most elements' outer s, or in no orbital, as between the atoms. Most metals' empty p shells aren't projected on, so their neighbours' counts and shares take in part of that weight.", "The d shell of Pu is wide enough to take in part of the neighbours' states, so its weight in the filled states can be too high.", "The remaining notes are on the crystal's structure and ground state.", "In our tests on five chlorides and bromides, the gap in r²SCAN with a U was up to 1.5 eV too narrow.", "With spin–orbit coupling a gap in r²SCAN+U is usually too narrow, so it needn't be nearer the real one than the gap without.", "r²SCAN+U can choose the wrong magnetic order, or give one to a crystal that really has none."], "caution": "The crystal's structure or ground state is in some doubt; see the notes after the results.", "values": {"filled_shells": {"Co 3d": {"electrons_per_atom": 7.2, "centre_eV": -3.97, "lower_mark_eV": -5.6, "upper_mark_eV": -1.6}, "Pu 6d": {"electrons_per_atom": 1.7, "centre_eV": null, "lower_mark_eV": null, "upper_mark_eV": -2.3}, "Pu 5f": {"electrons_per_atom": 5.2, "centre_eV": -0.55, "lower_mark_eV": -2.2, "upper_mark_eV": 0.0}, "Cl 3p": {"electrons_per_atom": 5.5, "centre_eV": -2.81, "lower_mark_eV": -4.3, "upper_mark_eV": -1.7}}, "shares_within_0.3_eV_of_the_valence_band_top_percent": {"Pu 5f": 92, "Cl 3p": 7, "the rest": 1}, "shares_within_0.3_eV_of_the_conduction_band_bottom_percent": {"Pu 5f": 74, "Co 3d": 19, "Cl 3p": 5, "the rest": 2}, "shares_of_the_highest_filled_state_percent": {"Pu 5f": 98, "Cl 3p": 2, "the rest": 1}, "shares_of_the_lowest_empty_state_percent": {"Pu 5f": 64, "Co 3d": 31, "Cl 3p": 2, "Pu 6d": 2, "the rest": 2}}, "structure": {"cell": {"a": 6.703, "c": 12.074}, "sites": [["Na", "2b", 0, 0, 0], ["Co", "2c", "1/3", "2/3", 0.25], ["Pu", "2d", "2/3", "1/3", 0.25], ["Cl", "12i", 0.0303, 0.3656, 0.1323]], "relaxed_in": "r²SCAN+U (U = 2.3 eV on Co and 1 eV on Pu)", "starting_structure": "a calculated one from the Alexandria database"}, "ground_state": {"method": "r²SCAN+U", "program": "dft", "energy_above_hull_meV_per_atom": 33, "magnetic_order": "antiferromagnetic", "kind_of_order_is_decided_in_this_method": false}, "notes_on_the_results": {"notes": ["Part of Pu 6d lies far down, among the s bands, which pull its lower mark down to −15.1 eV, and can pull its centre too, which comes out at −6.23 eV, so neither is given as a value.", "The remaining notes are on the crystal's structure and ground state.", "The ground state's moments on plutonium are the spins alone, without the orbital moments that spin–orbit coupling brings. The real moments on plutonium, and their order, may be quite different, or they may vanish.", "The magnetic order is undecided, since the lowest states are too close to rank with confidence.", "An order of the f orbitals strains the crystal by up to 0.3%, which is averaged out in the structure that is given.", "The electrons with a U may settle in several states, and this is the lowest that a search found in this cell."]}, "run_times": {"this_property": ["r²SCAN+U single point with density of states (18 atoms, 75 k-points, 500-point k-mesh for the density of states, spin-polarised): 10 min on 16 vCPUs (Intel Xeon)."]}}